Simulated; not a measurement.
{"formula": "V2Ni6Pd", "space_group": "C2/m", "property": "Bader charges", "method": {"name": "r²SCAN, with Bader's analysis of the density", "program": "our DFT code", "known_error": "In our tests on over 100 crystals, our DFT code's and VASP's mean charges of an element differed by 0.01 e in the median, and by about 0.3 e at most, in perchlorates, where our DFT code's match a calculation with all the electrons."}, "notes": ["Sites are numbered by element in the order of the structure's list, and are given only where an element's atoms differ by 0.05 e or more.", "A Bader charge is not an oxidation state: in a salt it's usually smaller, and in an alloy it also counts how the atoms share the space.", "Our own script averages the atoms' charges, and gives any maximum of the density on a bond between two like atoms of a non-metal or metalloid to those atoms.", "Electrons between the atoms, as in an electride, count as an atom's unless the density has a maximum there."], "structure": {"cell": {"a": 8.071, "b": 3.518, "c": 7.609, "beta": 108.98}, "sites": [["V", "4i", 0.3199, 0, 0.7625], ["Ni", "4i", 0.0039, 0, 0.3382], ["Ni", "4i", 0.3334, 0, 0.1187], ["Ni", "4i", 0.3341, 0, 0.4462], ["Pd", "2a", 0, 0, 0]], "relaxed_in": "r²SCAN", "starting_structure": "a calculated one from the Alexandria database"}, "values": {"mean_charges_e": {"V": 1.17, "Ni": -0.28, "Pd": -0.67}, "charges_of_unlike_sites_e": {"Ni1": -0.25, "Ni2": -0.27, "Ni3": -0.32}, "mean_basin_volumes_Å3": {"V": 9.2, "Ni": 11.4, "Pd": 15.2}}, "ground_state": {"method": "r²SCAN", "program": "our DFT code", "energy_above_hull_meV_per_atom": 46, "magnetic_order": "none"}, "run_times": {"this_property": ["Our DFT code, r²SCAN single point with Bader charges (9 atoms, 864 k-points): 27 s on 16 vCPUs (AMD EPYC)."]}}